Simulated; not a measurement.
{"material": "amorphous SiO₂/largely crystalline HfO₂ with an oxide layer of 75% Y and 25% W", "family": "dipole layers between amorphous silica and largely crystalline hafnia", "design": {"dopant": "Y", "codopant": "W", "share": 25}, "added_cations_1e14_per_cm2": {"W": 1.81, "Y": 5.44}, "method": "Learned potentials made this structure. NEP89 quenched the two films, and PET-MAD relaxed them, and then, with every mass set to 25 u, melted the middle of the stack at 5000 K, held it at 3200 K for 4.5 ps, cooled it to 1400 K in 9 ps and then to 100 K, and relaxed it. r²SCAN at 500 eV (PAW, Γ point, dipole correction) then relaxed it for up to 12 steps, towards 0.12 eV/Å. Atoms tagged 0 stayed where the potentials put them, and those tagged 2 moved as one body. The undoped stacks' and crystalline oxides' values were calculated beforehand in the DFT code, with the same PAW files. A threshold shift is the vacuum step of a blank, which is the same stack with a layer of HfO₂, less this stack's.", "check_against_measurements": "This method missed its check: for six elements, differences between mean shifts were 0.32 V off, where 0.25 was allowed and predicting no change gives 0.44. That supports a large change's direction, and not its size. The other quantities are unchecked. No measured shift was compared for W. Measured with Y alone, in other stacks: −0.14 V for 0.1 nm of its oxide, and −0.22 V for 0.7 nm (Zheng et al., IEEE Transactions on Electron Devices, 2022).", "limits": "There is no silicon channel, gate metal or fixed charge, and the layer was put at the interface by hand. The potentials have no explicit long-range electrostatics. PET-MAD's energies favour large dipoles more than r²SCAN's do, so it probably exaggerates differences between layers. The slab's free faces can set its gap. The melt's height is fixed by an assumed volume for each oxide, which the added thickness mostly repeats.", "note": "This is one small glass. Its step scatters from glass to glass by 0.6 to 1.2 V, depending on the layer, so only the mean of many is a prediction. A state's shares are as the DFT code divides it among the atoms, and another division would give other shares.", "zero_of_the_shifts": "The blank only adds HfO₂ to HfO₂, which should shift nothing, yet its vacuum step lies 0.26 ± 0.05 V from that of the stack with no layer, for an unknown cause. So the zero of these shifts is unsure by about that much, and those from the blank were mostly more negative than the measured ones.", "threshold_shift_of_all_cells_V": {"mean": -0.401, "standard_error": 0.072, "cells": 128, "mean_from_the_stack_with_no_layer": -0.137}, "r2SCAN": {"vacuum_step_hafnia_less_silica_eV": -0.489, "slab_gap_eV": 2.987, "highest_filled_state_shares": {"Si": 0.0, "O": 0.96, "Hf": 0.04, "Y": 0.0, "W": 0.0}, "lowest_empty_state_shares": {"Si": 0.01, "O": 0.39, "Hf": 0.04, "Y": 0.03, "W": 0.53}, "threshold_shift_V": -1.138, "largest_force_left_eV_per_angstrom": 0.067, "dopants": {"W": {"effective_coordination_number": 4.61, "oxygen_bond_angstrom": 1.849, "share_of_its_oxygens_on_Si": 0.1, "share_of_its_oxygens_on_Hf": 0.5}, "Y": {"effective_coordination_number": 5.01, "oxygen_bond_angstrom": 2.246, "share_of_its_oxygens_on_Si": 0.32, "share_of_its_oxygens_on_Hf": 0.52}}, "Si_O_Si_bridges": 42, "oxygens_on_one_Si": 12, "O_O_bonds": 0}, "structure_from_the_learned_potentials": {"cell_angstrom": [10.5, 10.5, 30.0], "elements": "Si Si O O Si O O Si O Si Si Si O O O O Si Si O O O O Si O O O O O Si O Si O O O O O Si O Si O Si O O O O O O O O O Si O Si Si Si Si O Si O O O O O Si Si O O O O O O Si O O O O O O Hf O O O O O Hf O O Hf O Hf O O Hf O O O Hf Hf O Hf Hf O O Hf O O O O Hf Hf O Hf Hf Hf O O O O Hf O O O O O O O Hf O Hf Hf O O Hf O O O O Hf Hf Hf O Hf O O Y O Y O W O Y O O W O Y Y O O Y O O O O O O O", "tags": "10011110111001011101001010100101101010011100011111101000111000010011101011221221211222222111112112122221121222212121111222111111212221212121112211111111111111111111111", "positions_angstrom": [[9.458, 1.984, 17.299], [10.06, 7.42, 6.556], [2.42, 7.739, 7.694], [3.696, 7.935, 9.97], [0.607, 8.754, 11.639], [0.598, 3.46, 9.73], [8.43, 6.473, 9.864], [6.4, 3.985, 7.102], [5.262, 2.068, 10.957], [5.012, 4.954, 11.295], [7.595, 0.955, 12.778], [7.18, 6.887, 6.249], [9.618, 8.591, 7.607], [10.101, 2.422, 12.103], [2.889, 2.609, 8.618], [1.856, 7.659, 11.789], [10.153, 3.615, 11.051], [7.728, 5.007, 9.733], [6.654, 5.325, 6.159], [0.102, 4.974, 11.974], [2.307, 5.9, 5.898], [6.117, 7.909, 5.519], [6.873, 3.945, 13.56], [0.992, 3.598, 7.092], [4.009, 4.204, 10.303], [8.722, 7.001, 5.69], [3.944, 6.07, 11.932], [6.251, 1.048, 8.666], [8.091, 9.01, 7.972], [8.272, 4.685, 13.193], [3.432, 8.661, 8.544], [7.017, 2.335, 13.454], [9.774, 9.103, 15.939], [0.709, 1.144, 8.539], [6.296, 5.358, 10.449], [4.889, 4.062, 7.671], [9.798, 5.215, 13.4], [2.571, 5.163, 8.373], [4.986, 8.916, 6.144], [4.452, 8.521, 12.406], [1.634, 0.216, 9.558], [9.861, 6.737, 13.948], [0.806, 8.001, 5.651], [0.138, 6.085, 7.316], [6.625, 2.439, 6.521], [5.522, 10.021, 10.64], [7.608, 1.012, 11.15], [6.684, 10.305, 16.514], [0.76, 9.505, 10.217], [8.64, 3.949, 10.517], [5.886, 9.14, 11.934], [2.778, 10.134, 8.537], [3.444, 7.585, 11.514], [1.266, 2.675, 8.427], [3.678, 4.028, 8.738], [6.469, 0.862, 7.041], [5.514, 4.256, 12.669], [8.302, 7.902, 10.62], [4.23, 8.941, 16.387], [7.447, 4.266, 8.301], [7.717, 10.283, 6.985], [4.834, 8.659, 7.75], [3.55, 8.438, 5.457], [6.191, 0.988, 10.277], [1.484, 5.181, 7.147], [7.299, 7.582, 7.735], [2.27, 0.917, 10.833], [8.059, 9.15, 9.586], [8.817, 0.392, 13.637], [5.354, 0.035, 6.116], [7.016, 7.998, 11.658], [2.321, 7.546, 6.079], [7.774, 0.752, 20.904], [1.96, 10.472, 18.55], [3.591, 4.338, 24.492], [6.036, 7.832, 24.54], [7.477, 7.702, 20.878], [6.356, 6.08, 22.727], [7.473, 0.832, 23.007], [2.481, 8.187, 18.454], [3.635, 6.077, 22.531], [5.922, 4.091, 17.349], [2.457, 4.329, 20.925], [8.89, 9.58, 22.531], [7.473, 4.331, 23.013], [8.844, 7.833, 24.488], [3.59, 0.833, 24.483], [2.224, 7.829, 23.009], [6.031, 0.828, 24.532], [2.902, 7.351, 16.65], [4.793, 9.971, 19.028], [6.978, 7.258, 16.008], [8.482, 9.345, 20.357], [7.001, 6.278, 18.431], [8.838, 0.834, 24.484], [2.44, 5.576, 18.312], [0.539, 9.154, 17.714], [10.138, 6.08, 24.116], [2.964, 2.862, 18.668], [2.224, 4.332, 23.014], [4.889, 9.578, 24.111], [6.355, 2.582, 22.725], [1.11, 9.581, 22.729], [6.394, 6.012, 20.294], [10.071, 8.795, 19.387], [6.035, 4.327, 24.543], [2.274, 6.934, 14.676], [8.883, 2.586, 22.531], [4.887, 6.079, 24.119], [2.221, 0.832, 23.012], [3.634, 2.588, 22.533], [3.961, 2.832, 20.468], [7.476, 7.83, 23.013], [1.242, 1.768, 19.05], [1.105, 6.08, 22.722], [2.612, 1.043, 20.704], [0.081, 3.123, 17.837], [10.266, 2.117, 20.281], [8.38, 2.526, 20.353], [8.842, 4.338, 24.489], [3.637, 9.578, 22.527], [1.104, 2.581, 22.722], [2.338, 7.863, 20.934], [4.444, 1.188, 16.914], [9.322, 2.112, 15.735], [4.736, 4.73, 19.847], [0.602, 8.14, 14.706], [1.929, 1.255, 15.698], [10.137, 9.58, 24.118], [3.093, 6.141, 20.187], [0.786, 7.828, 24.539], [0.78, 0.832, 24.541], [4.886, 2.581, 24.118], [4.82, 7.274, 19.878], [0.785, 4.328, 24.539], [7.492, 4.322, 20.826], [3.594, 7.831, 24.481], [3.128, 9.532, 19.964], [10.135, 2.581, 24.116], [3.886, 4.361, 17.517], [0.692, 9.456, 13.113], [6.158, 0.808, 18.223], [6.36, 9.579, 22.72], [8.884, 6.082, 22.531], [0.227, 1.788, 14.054], [9.643, 8.069, 11.497], [3.651, 1.488, 12.249], [8.094, 2.072, 18.272], [3.365, 0.183, 15.852], [4.632, 6.287, 16.972], [2.44, 4.826, 13.783], [8.631, 5.04, 16.647], [6.487, 10.156, 13.099], [6.934, 5.485, 16.621], [2.667, 4.434, 15.946], [7.798, 9.364, 15.097], [0.488, 4.953, 16.701], [1.915, 9.256, 15.962], [0.237, 4.37, 14.48], [5.796, 8.239, 17.859], [0.719, 7.144, 16.768], [5.636, 2.092, 19.721], [6.476, 4.639, 14.961], [2.355, 2.815, 13.255], [3.961, 0.318, 14.204], [7.299, 9.668, 18.839], [10.272, 0.662, 17.83]]}, "structure_after_r2SCAN": {"cell_angstrom": [10.5, 10.5, 30.0], "elements": "Si Si O O Si O O Si O Si Si Si O O O O Si Si O O O O Si O O O O O Si O Si O O O O O Si O Si O Si O O O O O O O O O Si O Si Si Si Si O Si O O O O O Si Si O O O O O O Si O O O O O O Hf O O O O O Hf O O Hf O Hf O O Hf O O O Hf Hf O Hf Hf O O Hf O O O O Hf Hf O Hf Hf Hf O O O O Hf O O O O O O O Hf O Hf Hf O O Hf O O O O Hf Hf Hf O Hf O O Y O Y O W O Y O O W O Y Y O O Y O O O O O O O", "tags": "10011110111001011101001010100101101010011100011111101000111000010011101011221221211222222111112112122221121222212121111222111111212221212121112211111111111111111111111", "positions_angstrom": [[9.379, 1.947, 17.12], [10.06, 7.42, 6.556], [2.42, 7.739, 7.694], [3.695, 7.912, 9.953], [0.582, 8.76, 11.582], [0.606, 3.463, 9.72], [8.417, 6.479, 9.858], [6.4, 3.985, 7.102], [5.236, 2.077, 10.918], [5.003, 4.954, 11.276], [7.56, 0.931, 12.727], [7.18, 6.887, 6.249], [9.618, 8.591, 7.607], [10.054, 2.37, 12.035], [2.889, 2.609, 8.618], [1.819, 7.649, 11.744], [10.139, 3.589, 11.024], [7.72, 5.012, 9.728], [6.654, 5.325, 6.159], [0.109, 4.93, 11.947], [2.307, 5.9, 5.898], [6.117, 7.909, 5.519], [6.86, 3.914, 13.505], [0.992, 3.598, 7.092], [3.99, 4.205, 10.297], [8.722, 7.001, 5.69], [3.93, 6.064, 11.905], [6.251, 1.048, 8.666], [8.091, 9.01, 7.972], [8.245, 4.647, 13.091], [3.432, 8.661, 8.544], [6.999, 2.302, 13.422], [9.718, 9.084, 15.804], [0.709, 1.144, 8.539], [6.277, 5.362, 10.416], [4.889, 4.062, 7.671], [9.754, 5.188, 13.35], [2.571, 5.163, 8.373], [4.986, 8.916, 6.144], [4.408, 8.515, 12.382], [1.614, 0.195, 9.538], [9.782, 6.724, 13.841], [0.806, 8.001, 5.651], [0.138, 6.085, 7.316], [6.625, 2.439, 6.521], [5.47, 10.019, 10.6], [7.577, 1.0, 11.103], [6.565, 10.252, 16.371], [0.732, 9.467, 10.141], [8.639, 3.949, 10.483], [5.83, 9.139, 11.897], [2.778, 10.134, 8.537], [3.411, 7.57, 11.493], [1.266, 2.675, 8.427], [3.678, 4.028, 8.738], [6.469, 0.862, 7.041], [5.501, 4.218, 12.616], [8.269, 7.908, 10.611], [4.153, 8.938, 16.284], [7.447, 4.266, 8.301], [7.717, 10.283, 6.985], [4.834, 8.659, 7.75], [3.55, 8.438, 5.457], [6.159, 0.984, 10.263], [1.484, 5.181, 7.147], [7.299, 7.582, 7.735], [2.234, 0.862, 10.832], [8.041, 9.157, 9.576], [8.782, 0.298, 13.519], [5.354, 0.035, 6.116], [6.966, 8.001, 11.624], [2.321, 7.546, 6.079], [7.639, 0.793, 20.67], [1.932, 10.438, 18.34], [3.449, 4.38, 24.267], [5.894, 7.874, 24.315], [7.353, 7.754, 20.662], [6.214, 6.122, 22.503], [7.331, 0.874, 22.783], [2.432, 8.128, 18.327], [3.493, 6.119, 22.307], [5.919, 4.086, 17.245], [2.322, 4.39, 20.692], [8.748, 9.622, 22.306], [7.331, 4.373, 22.789], [8.702, 7.874, 24.264], [3.448, 0.875, 24.258], [2.082, 7.871, 22.785], [5.889, 0.869, 24.308], [2.864, 7.325, 16.513], [4.741, 9.989, 18.88], [6.939, 7.257, 15.864], [8.408, 9.371, 20.169], [6.918, 6.322, 18.296], [8.695, 0.876, 24.259], [2.362, 5.564, 18.048], [0.473, 9.126, 17.573], [9.996, 6.122, 23.892], [2.844, 2.874, 18.473], [2.082, 4.373, 22.789], [4.747, 9.62, 23.886], [6.213, 2.624, 22.501], [0.968, 9.622, 22.505], [6.264, 6.041, 20.14], [10.015, 8.786, 19.248], [5.893, 4.369, 24.318], [2.188, 6.858, 14.573], [8.741, 2.627, 22.307], [4.745, 6.12, 23.894], [2.079, 0.874, 22.787], [3.492, 2.63, 22.308], [3.829, 2.883, 20.263], [7.334, 7.872, 22.788], [1.163, 1.726, 18.849], [0.963, 6.121, 22.498], [2.497, 1.056, 20.504], [-0.004, 3.084, 17.652], [10.169, 2.066, 20.071], [8.302, 2.555, 20.16], [8.7, 4.38, 24.264], [3.495, 9.62, 22.302], [0.962, 2.622, 22.497], [2.194, 7.895, 20.737], [4.396, 1.224, 16.779], [9.255, 2.036, 15.553], [4.606, 4.775, 19.629], [0.544, 8.102, 14.611], [1.849, 1.217, 15.633], [9.994, 9.621, 23.894], [2.958, 6.205, 19.938], [0.644, 7.87, 24.314], [0.638, 0.874, 24.316], [4.744, 2.622, 23.894], [4.702, 7.324, 19.728], [0.642, 4.37, 24.315], [7.366, 4.352, 20.612], [3.451, 7.873, 24.257], [3.078, 9.539, 19.81], [9.993, 2.623, 23.892], [3.872, 4.331, 17.341], [0.686, 9.494, 13.035], [6.097, 0.832, 18.075], [6.218, 9.621, 22.495], [8.741, 6.124, 22.306], [0.195, 1.615, 13.94], [9.608, 8.093, 11.478], [3.63, 1.478, 12.213], [8.016, 2.06, 18.08], [3.3, 0.17, 15.778], [4.594, 6.263, 16.81], [2.331, 4.766, 13.655], [8.614, 5.058, 16.58], [6.412, 10.173, 13.04], [6.914, 5.496, 16.528], [2.68, 4.334, 15.764], [7.73, 9.311, 15.003], [0.507, 4.933, 16.61], [1.857, 9.222, 15.82], [0.183, 4.366, 14.43], [5.76, 8.278, 17.712], [0.652, 7.148, 16.629], [5.495, 2.153, 19.504], [6.465, 4.636, 14.878], [2.272, 2.745, 13.167], [3.879, 0.292, 14.124], [7.262, 9.686, 18.645], [10.191, 0.624, 17.656]]}, "run_times": ["melt and quench of 2 cells with the learned potential PET-MAD, 64 runs (167 atoms): 2,083 to 6,681 s each on 4 vCPUs (AMD EPYC, Intel Xeon).", "r²SCAN relaxation, 128 runs (167 atoms): 107 to 625 s each on 16 vCPUs (AMD EPYC, Intel Xeon).", "HSE06 single point, 4 runs (167 atoms): 434 to 575 s each on 16 vCPUs (AMD EPYC)."]}